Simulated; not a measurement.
{"formula": "Lu4Hf3O12", "space_group": "P-1", "property": "point defect", "of": {"defect": "interstitial Lu"}, "method": {"name": "HSE06 supercell at one k-point, with the atoms held where r²SCAN left them after a search in PBEsol, and corrected for its size", "program": "VASP 6.6.1, with our DFT code for the band gap and the permittivities, and pydefect 0.10.1 for the correction"}, "notes": ["Charges from +3 to −3 were calculated, in a supercell of 76 atoms whose images lie 9.5 Å apart. There, at one mean-value k-point, away from Γ, VASP relaxed 18 defect structures with PBEsol, and then, with r²SCAN, the best at each charge that the defect held. A relaxation stops, often at its first step in the second functional, once it is predicted to gain under 4 meV more in the first or 8 meV in the second, and that gain is counted. One that runs out of steps may have up to 50 meV left. The size correction (after Kumagai and Oba) uses a static permittivity of 16.2 to 19.9 by axis.", "Each charge's spin was chosen at a k-point that splits degenerate levels, and in PBEsol unless another came close there, so a higher one may be the true one. Only its likeliest places were calculated, so a lower one may have been missed. Only the nearest neighbours are listed, so longer bonds may be left out.", "The remaining notes are on the crystal's structure and ground state.", "The gap in r²SCAN is typically 20 to 30% too narrow, by our tests.", "With spin–orbit coupling a gap in r²SCAN is usually too narrow, so it needn't be nearer the real one than the gap without."], "caution": "Some of these results are doubtful; see the notes after them.", "structure": {"cell": {"a": 6.237, "b": 6.259, "c": 6.438, "alpha": 99.86, "beta": 98.75, "gamma": 99.48}, "sites": [["Lu", "2i", 0.3063, 0.1349, 0.6112], ["Lu", "2i", 0.3882, 0.6986, 0.8662], ["Hf", "1a", 0, 0, 0], ["Hf", "2i", 0.1509, 0.6039, 0.3291], ["O", "2i", 0.0284, 0.6771, 0.8864], ["O", "2i", 0.0822, 0.9185, 0.3075], ["O", "2i", 0.1721, 0.4267, 0.5736], ["O", "2i", 0.3157, 0.0699, 0.941], ["O", "2i", 0.4142, 0.5812, 0.1787], ["O", "2i", 0.4149, 0.8116, 0.5681]], "relaxed_in": "r²SCAN", "starting_structure": "a guess, made by putting other elements into another crystal's structure, and relaxing or resizing it with learned potentials"}, "values": {"host_band_gap_eV": 6.2, "stable_charges": null, "transition_levels": [{"charges": "+3/+2", "above_valence_band_eV": 4.68, "below_conduction_band_eV": 1.52}, {"charges": "+2/+1", "above_valence_band_eV": 4.83, "below_conduction_band_eV": 1.37}, {"charges": "+1/-1", "above_valence_band_eV": null, "below_conduction_band_eV": null}, {"charges": "-1/-2", "above_valence_band_eV": null, "below_conduction_band_eV": null}, {"charges": "-2/-3", "above_valence_band_eV": null, "below_conduction_band_eV": null}]}, "ground_state": {"method": "r²SCAN", "program": "our DFT code", "energy_above_hull_meV_per_atom": 0, "magnetic_order": "none"}, "notes_on_the_results": {"notes": ["VASP then ran HSE06 on seven of the defect's structures and on the perfect cell, with the atoms held. Those are the states that were stable in r²SCAN or might become so, and the hybrid hasn't tested any other charge. The valence-band top is the perfect cell's highest level, moved by r²SCAN's step from its k-point to the true top, and the gap of 6.2 eV is HSE06's by our DFT code. These values leave out spin–orbit coupling, which narrows the ground state's gap by 0.15 eV.", "The study in r²SCAN has these doubts. At a charge of −1, but for the move of the conduction-band bottom to HSE06's, electrons are bound hardly more deeply than in the perfect crystal, if at all, and may lie on the host. So that charge isn't counted. Whether a charge more negative than +1 is stable isn't known, since that turns on an energy that this method can't give. The hybrid ran only on its structures, so a level beside a charge of −1 isn't settled here either.", "As the Fermi level rises through the gap, the defect's charge seems to go from +3 to +2, then +1, then −1, then −2, then −3. (+3/+2) lies 4.68 eV above the valence-band top and 1.52 eV below the conduction-band bottom. (+2/+1) lies 4.83 eV above the valence-band top and 1.37 eV below the conduction-band bottom. (+1/−1) isn't settled, and came out 5.27 eV above the valence-band top and 0.93 eV below the conduction-band bottom. It takes more than one electron at once (negative U), and there the charge 0 lies 0.43 eV higher. (−1/−2) isn't settled, and came out 5.39 eV above the valence-band top and 0.81 eV below the conduction-band bottom. (−2/−3) isn't settled, and came out 5.42 eV above the valence-band top and 0.78 eV below the conduction-band bottom.", "Counting from the valence-band top, the study from r²SCAN's energies, in the same gap, has (+3/+2) at 4.52 eV; (+2/+1) at 4.67 eV; (+1/−1) at 5.25 eV; (−1/−2) at 5.29 eV; (−2/−3) at 5.36 eV. Not all of that study's levels are settled.", "At a charge of +3, it has 6 O at 2.10 to 2.15 Å. At a charge of +2, with one unpaired electron and 80% of the atoms' spin on one Lu and two Hf, it has 6 O at 2.11 to 2.18 Å. At a charge of +1, it has 6 O at 2.12 to 2.20 Å. At a charge of −1, it has 6 O at 2.14 to 2.34 Å, and one Hf atom has moved 0.8 Å away from it. At a charge of −2, with one unpaired electron and 53% of the atoms' spin on three Hf, it has 6 O at 2.12 to 2.34 Å, and one Hf atom has moved 0.8 Å away from it.", "The charge +2 is stable by only 0.08 eV, which is within this method's error, so it may not be stable at all. HSE06 often makes so wide a gap too narrow, by a few tenths of an eV or, in the widest, by over 2 eV, so levels may lie further from one edge or both than is given, and one just inside the true gap may be missed."], "on_the_method": {"known_error": "This sort of defect wasn't checked systematically, but donors' levels deeper than 0.1 eV were 0.3 eV from measured ones on average, and anion vacancies' 0.5 eV."}}, "run_times": {"this_property": ["Our DFT code, r²SCAN single point (19 atoms, 48 k-points): 23 s on 4 vCPUs (AMD EPYC).", "Our DFT code, HSE06 single point with band energies (19 atoms, 3×3×3 k-mesh, bands at 6 k-points): 2.7 min on 16 vCPUs (AMD EPYC).", "Our DFT code, r²SCAN single point with band energies (19 atoms, 100 k-points, bands at 4 k-points): 15 s on 16 vCPUs (AMD EPYC).", "Our DFT code, r²SCAN DFPT Γ-point phonons, permittivity and Born charges with their ground state (19 atoms, 48 k-points, further k-points of its own for the field's response): 81 s on 16 vCPUs (AMD EPYC).", "pydefect, finite-size charge corrections, 29 runs: 2 to 3 s each on 4 vCPUs, summing to 61 s.", "Its runs, timed or not, include those on the perfect crystal, and the semilocal search for the defect's structures."]}}